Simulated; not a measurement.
{"formula": "CsGeI3", "space_group": "R3m", "property": "relaxed structure and ground state", "method": {"name": "BLYP", "program": "dft", "in_general": "The crystal is relaxed with density functional theory in a plane-wave PAW code, using BLYP, a GGA functional, with spin. DFT starts from a learned potential's guess (PET-MAD or PET-OMat) where that lies near the starting structure, and from the starting structure too where the guess goes far. A few collinear magnetic orders are tried wherever a moment survives, and the relaxation keeps the starting symmetry unless such an order lowers it. All this is at 0 K, for perfectly ordered crystals, without zero-point energy, spin–orbit coupling, a Hubbard U or long-range dispersion forces.", "caveats": ["Spin–orbit coupling, which is left out, may narrow this gap. In our tests on 207 iodides, pooled over methods from PBE and r²SCAN to hybrids and G₀W₀, it took 0.2 eV off the gap in the median, and up to 0.5."]}, "structure": {"cell": {"a": 8.781, "c": 12.987}, "sites": [["Cs", "3a", 0, 0, 0], ["Ge", "3a", 0, 0, 0.4809], ["I", "9b", 0.1715, 0.8285, 0.2496]], "relaxed_in": "BLYP", "starting_structure": "a measured one from the Crystallography Open Database", "before_relaxation": {"space_group": "R3m", "cell": {"a": 8.358, "c": 10.61}, "sites": [["Cs", "3a", 0, 0, 0], ["Ge", "3a", 0, 0, 0.4706], ["I", "9b", 0.1639, 0.8361, 0.3391]]}}, "values": {"volume_Å3_per_atom": 57.82, "density_g_per_cm3": 3.37, "formation_energy_eV_per_atom": -0.894, "band_gap_eV": 2.06, "least_direct_gap_eV": 2.06, "magnetic_order": "none"}, "measured": ["The calculation began from the structure of COD 4123710 (Stoumpos et al., Journal of the American Chemical Society, 2015, doi:10.1021/jacs.5b01025)."], "notes_on_the_results": {"notes": ["Relaxed CsGeI₃: space group R3m, 5 atoms in the primitive cell, 57.82 Å³ per atom, 3.37 g/cm³", "Neighbours: Cs has 9 I (3 at 4.16 and 6 at 4.52 Å). Ge has 3 I at 2.80 Å [GeI₃ trigonal pyramid]. I has 1 Ge at 2.80 Å and 3 Cs (1 at 4.16 and 2 at 4.52 Å).", "DFT ends in this structure from a learned potential's guess, which lay near the starting structure.", "Formation energy: −0.894 eV per atom, from bcc Cs (space group Im-3m), Ge (space group Fd-3m) and solid I₂ (space group Cmce).", "Magnetism: no moments survive from a start with parallel spins.", "Band gap (BLYP): 2.06 eV, direct, at the zone-boundary point k = (0, 0, 1.5). Spin–orbit coupling, which is left out, may narrow this gap. In our tests on 207 iodides, pooled over methods from PBE and r²SCAN to hybrids and G₀W₀, it took 0.2 eV off the gap in the median, and up to 0.5. Here k is in the reciprocal axes of the conventional cell."]}, "run_times": {"this_calculation": ["BLYP single point (5 atoms, 54 k-points, spin-polarised): 12 s on 4 vCPUs (Intel Xeon).", "BLYP relaxation, 3 runs (5 atoms): from 40 s (32 k-points, 9 steps) to 2.0 min (175 k-points, 9 steps) on 4 vCPUs, summing to 4.3 min.", "BLYP single point with band energies, 2 runs (5 atoms, 32 k-points): 4 s (bands at 3 k-points) and 9 s (bands at 44 k-points) on 4 vCPUs.", "Together these used 19 vCPU-minutes."]}}